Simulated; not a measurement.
{"film": "amorphous In–Zn oxide (In:Zn = 5:1)", "defect": "one added H", "method": "Plane-wave PAW DFT in VASP 6.6.1, with the potentials In_d, Ga_d_GW, Zn, O and H, at 450 eV, in a periodic amorphous cell of about 72 metal atoms, made self-consistent at the one k-point (¼, ¼, ¼). Each run begins with a rough one in PBEsol, which in a charged cell gives a BRMIX warning, as it starts from neutral atoms. Every run is a single point at a structure that r²SCAN relaxed in our DFT code, in a cell that a learned potential had quenched. A defect's structure is a minimum from a search about one site. It needn't be the lowest there, nor its charge the stable one. The cell has one defect for about 100 O, and a uniform background cancels any charge. Its O are matched to the perfect film's by the least movement, which also names any vacant site, and a distance from the defect is from the nearest of that site and its H. r²SCAN and LAK are meta-GGAs, and HSE06 is a screened hybrid. A quadrupole coupling, as NMR sees it, is C_Q = eQV_zz/h, where V_zz is the largest principal value in size of the electric field gradient at the nucleus, with the atoms at rest and no spin. η is that tensor's asymmetry, from 0 to 1, and near 1 the sign of C_Q means little. Q is 2.85783 for ²H, −25.58 for ¹⁷O, 772 for ¹¹⁵In, 107 for ⁷¹Ga and 122 for ⁶⁷Zn, in mb (Pyykkö, Mol. Phys. 116, 1328, 2018), the last good to 8%. The cores are frozen, so their polarisation is left out. The atoms described are any H, any hydroxyl's O, the nearest metal to any H on metal and, where electrons are trapped, the nearby metal or pair of metals whose spheres gain most s electrons in r²SCAN. Beside an H, those must also match the metals that hold the electrons in our DFT code. If that leaves no O or no metal, the most changed one is added, which is that within 4 Å whose 1s level the defect moves most, up or down. In, Ga and Zn count as bonded to O within 2.65, 2.35 and 2.5 Å, and to H within 2.45, 2.2 and 2.25, and H to O within 1.3.", "film's_making": "The film is modelled by 7 cubic, periodic and stoichiometric cells of 174 atoms, with no surface and no hydrogen of their own. A learned potential cooled each from a melt, at 30 K/ps from 1,900 to 700 K, at no pressure. Most compositions were cooled more slowly, but those like this one then tend to crystallise. 1 more of this film's cells was dropped for beginning to crystallise. r²SCAN relaxed the cells to zero pressure, though a cube keeps a shear stress of about 1 GPa, and aged them: it put a vacancy (neutral, and +2) or a proton at each O, or a hydride beside each metal atom, relaxed, undid that and relaxed again, and kept any form that was over 0.04 eV lower with no O–O or metal–metal bond. A wider search can still find lower ones. A sputtered or ALD film isn't made so, and its structure may differ.", "known_errors": "Against PySCF's r²SCAN with all electrons in 11 small molecules, the gradients at In, Ga and Zn were on average 10 to 12% too small with the usual potentials, and 2 to 4% with semicore ones, which free the next s and p shells. With either they were about 4% too small at O, and 3% too large at H. In four cells of amorphous InGaZnO₄, semicore potentials raised In's by 10%, Ga's by 9% and Zn's by 4%. No value here is corrected for that. In five defects' cells with the usual potentials, a cutoff of 600 eV or four k-points moved an element's in r²SCAN by under 1% on average. No larger cell was tried, and no second code has repeated a film.", "lab_check": "Against seven measured couplings of Zn, Ga and O in crystalline oxides and hydroxides, r²SCAN's median miss was 20%, which misses our bar of 15%, LAK's 20% and HSE06's 18%. r²SCAN's were 20 to 26% too small at three Ga, 43% at the one Zn, and up to 17% too large at three O. With semicore potentials, which we tried afterwards, its median miss was 18%. We found none at In or H, or in a film.", "series": "Quadrupole couplings: added H atoms in amorphous In–Zn oxide (In:Zn = 5:1)", "cell": {"name": "cell 2, site 136", "atoms_with_no_defect": "In60 Zn12 O102", "side_Å": 13.31, "film's_density_g/cm³": 6.63}, "charge": "+1", "hydrogen_is": "a hydroxyl", "atoms_within_4_Å_of_the_defect_or_described_below,_by_their_numbers_in_this_cell,_xyz_in_Å": "H 174: 0.00 0.00 0.00; O 101: -0.92 0.34 0.24; O 129: 1.45 -0.73 -0.28; Zn 70: 0.39 -1.42 -1.70; In 6: -0.26 2.51 0.27; In 12: -1.73 -1.65 0.86; Zn 64: 1.47 -1.90 1.33; In 50: 2.55 0.77 0.70; O 83: -0.77 -0.15 -2.76; O 116: 1.69 2.25 -0.62; O 124: -0.53 -2.79 -0.59; In 54: -2.47 0.43 -1.50; O 121: -1.22 2.28 -1.70; O 75: -0.27 -2.27 2.24; O 136: 0.65 2.29 2.18; O 79: 2.14 -0.44 2.39; O 118: -3.16 -1.48 -0.71; O 151: -3.09 -0.54 2.05; In 1: -0.16 1.79 -3.47", "nuclei": [{"nucleus": "²H of atom 174", "is": "a hydroxyl's H", "neighbours_(and_how_many_O_each_metal_has)": "nearest O at 1.007 and 1.65 Å; its O has In at 2.24 Å (6 O), In at 2.27 Å (6 O), In at 2.33 Å (6 O)", "C_Q_MHz": {"r²SCAN": 0.176, "LAK": 0.172, "HSE06": 0.176}, "η": {"r²SCAN": 0.12, "LAK": 0.13, "HSE06": 0.12}}, {"nucleus": "¹⁷O of atom 101", "is": "a hydroxyl's O", "neighbours_(and_how_many_O_each_metal_has)": "In at 2.24 Å (6 O), In at 2.27 Å (6 O), In at 2.33 Å (6 O); H at 1.007 Å", "from_the_defect_Å": 1.01, "in_the_perfect_film": "In at 2.18 Å (6 O), In at 2.18 Å (6 O), In at 2.39 Å (6 O), In at 2.50 Å (6 O)", "moved_from_there_Å": 0.16, "in_the_perfect_film_in_r²SCAN": {"C_Q_MHz": 4.4, "η": 0.62}, "C_Q_MHz": {"r²SCAN": 4.33, "LAK": -4.54, "HSE06": 4.43}, "η": {"r²SCAN": 0.93, "LAK": 0.9, "HSE06": 0.86}}, {"nucleus": "⁶⁷Zn of atom 64", "is": "the most changed metal within 4 Å", "neighbours": "O at 1.87, 1.93, 1.99 and 2.00 Å; nearest metal Zn at 2.92 Å", "from_the_defect_Å": 2.75, "in_the_perfect_film": "O at 1.86, 1.99, 1.99 and 2.05 Å; nearest metal Zn at 2.77 Å", "moved_from_there_Å": 0.34, "in_the_perfect_film_in_r²SCAN": {"C_Q_MHz": 28.7, "η": 0.74}, "C_Q_MHz": {"r²SCAN": -20.7, "LAK": -20.9, "HSE06": -21.8}, "η": {"r²SCAN": 0.72, "LAK": 0.72, "HSE06": 0.68}}], "other_atoms_within_4_Å": {"columns": "the atom (and its neighbours), its distance from the defect in Å, C_Q in MHz in the perfect film in r²SCAN, the same here in r²SCAN, LAK and HSE06, and η here in r²SCAN", "rows": ["O 129 (InZn2) 1.65 3.48 -3.75 -3.44 -3.94 0.62", "Zn 70 (4 O) 2.25 19.1 19.9 -20.2 -20.9 1.00", "In 6 (6 O) 2.54 -99 115 117 121 0.92", "In 12 (6 O) 2.54 -152 166 166 176 0.75", "In 50 (5 O, was 6 O) 2.75 231 253 251 268 0.49", "O 83 (In3Zn) 2.87 -1.43 -1.65 -1.57 -1.75 0.44", "O 116 (In3Zn) 2.88 5.14 4.97 4.63 5.24 0.40", "O 124 (InZn3) 2.91 -3.05 -2.65 -2.56 -2.73 0.29", "In 54 (6 O) 2.92 -117 114 110 120 0.60", "O 121 (In4) 3.10 2.31 1.81 1.72 1.90 0.43", "O 75 (In3Zn) 3.20 -1.62 -1.73 -1.66 -1.83 0.68", "O 136 (In3, was In4) 3.23 3.86 5.22 4.84 5.49 0.33", "O 79 (In2Zn, was In3Zn) 3.23 -2.30 4.63 4.13 4.91 0.52", "O 118 (In3Zn) 3.56 1.69 1.44 -1.41 1.46 0.94", "O 151 (In3Zn) 3.75 1.98 1.81 1.66 1.84 0.81", "In 1 (5 O) 3.91 -191 -186 -184 -196 0.63"]}, "run_times": ["r²SCAN ground state, with core levels and field gradients, in VASP, 2 runs (174 to 175 atoms): 627 to 713 s each on 16 vCPUs (AMD EPYC, Intel Xeon).", "LAK ground state, with core levels and field gradients, in VASP (175 atoms): 421 s on 16 vCPUs (AMD EPYC).", "HSE06 ground state, with core levels and field gradients, in VASP (175 atoms): 2,775 s on 16 vCPUs (Intel Xeon)."]}